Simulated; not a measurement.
{"formula": "Rb2Zn3AcF12", "space_group": "R-3m", "property": "magnetic ground state among collinear orders", "method": {"name": "r²SCAN", "program": "dft", "known_error": "On oxides and halides that come out as metals without a U in our tests, it told rightly whether a magnet has a net moment or is an antiferromagnet in 25 of 44, and gave moments to 32 of 38 that have no magnetic order."}, "notes": ["The moments are spins alone, and a site's is that within a sphere whose radius is about 0.4 of its atom's shortest bond.", "A label such as F1 counts that element's sites, in the structure's order.", "The values with spin–orbit coupling rest on a further run, with no atom moved and the spins started along c. All the others leave it out.", "Without a U, r²SCAN can turn an insulating oxide or halide with moments into a metal.", "r²SCAN can give a metal moments that are too large, or that the real one lacks, and can choose the wrong order."], "caution": "Some of these results are doubtful; see the notes after them.", "values": {"magnetic_order": "ferromagnetic", "kind_of_order_is_decided_in_this_method": false, "net_moment_μB_per_formula_unit": 1.0, "magnetisation_T": 0.042, "site_moments_μB": {"Zn": 0.12, "F1": 0.05, "F2": 0.06}, "spin_polarisation_at_fermi_level_percent": -100, "whole_band_gap_of_the_insulating_spin_eV": 6.11, "with_spin_orbit": {"net_spin_moment_μB_per_formula_unit": 1.0}, "without_it_on_the_same_k_points": {"net_spin_moment_μB_per_formula_unit": 1.0}, "list_of_orders": [{"order": "parallel spins", "energy_meV_per_magnetic_atom": 0}, {"order": "no moments", "energy_meV_per_magnetic_atom": 20}]}, "structure": {"cell": {"a": 7.597, "c": 16.571}, "sites": [["Rb", "6c", 0, 0, 0.3936], ["Zn", "9d", 0.5, 0, 0.5], ["Ac", "3a", 0, 0, 0], ["F", "18h", 0.1229, 0.8771, 0.1417], ["F", "18h", 0.1501, 0.8499, 0.7177]], "relaxed_in": "r²SCAN", "starting_structure": "a calculated one from the Alexandria database"}, "ground_state": {"method": "r²SCAN", "program": "dft", "energy_above_hull_meV_per_atom": 39}, "notes_on_the_results": {"notes": ["By their coarse meshes of k-points, the list's energies can be several meV off.", "The polarisation is averaged over about 0.1 eV, and is negative since it favours the minority spin.", "The magnetic order is undecided, since a rougher run with opposed spins, which are slight within the atomic spheres, ended near or below parallel spins and wasn't followed up. The values are for the lowest of the other states. The pairs that F bridges at over 140° are Zn–F–Zn at 3.80 Å (141°).", "No state is clearly lower than this one, of those found from six collinear starts. The list's distances and energies, per Zn, are from rougher runs with fewer k-points, on the structure relaxed from parallel spins. With the two compared states relaxed and with the full k-points, the best other state lies 23 meV per Zn higher. One rougher run, whose opposed spins are slight within the atomic spheres, ended 0.5 meV per Zn above parallel spins, and isn't counted among the other states. So parallel spins may lead by less or not at all.", "The ground state's Fermi level lies less than 0.1 eV below a gap of about 5.8 eV, with 1 hole between them for every 18 atoms. It is a half-metal, with its gap in the majority spin."]}}